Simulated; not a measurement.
{"title": "A matched pair for the selective deposition of Ru: Ru(tmm)(CO)₃, with AcOH as the inhibitor, on Ru(0001) and on Al₂O₃", "precursor": "Ru(tmm)(CO)₃ [tricarbonyl(trimethylenemethane)ruthenium]", "inhibitor": "AcOH [acetic acid]", "co-reactant": "H₂ [hydrogen]", "series": ["Selective deposition: each precursor, after AcOH [acetic acid], on two surfaces. The first is bare Ru(0001), and the second is amorphous Al₂O₃ with 7.2 OH per nm²", "Selective deposition: Ru(tmm)(CO)₃ [tricarbonyl(trimethylenemethane)ruthenium], after each inhibitor, on two surfaces. The first is bare Ru(0001), and the second is amorphous Al₂O₃ with 7.2 OH per nm²", "Selective deposition: Ru(tmm)(CO)₃ [tricarbonyl(trimethylenemethane)ruthenium], after AcOH [acetic acid], on two surfaces. The first is bare Ru(0001), and the second is each member in turn"], "method": "Plane-wave PAW DFT, on periodic slabs. Learned potentials quenched any glass and proposed the poses and paths, and r²SCAN+rVV10 refined the lowest, so it gives the structures, bond lengths and charges. The other functionals' energies are single points on those structures, with hybrids only where the slab has a gap. A lower pose or path may exist, and only a few sorts of first reaction were searched. On a layer those were up to three sorts at what is left of the surface, and one attack on the inhibitor.", "known_errors": "Such calculations failed our test of whether they predict a measured selectivity. A kinetic rule, which we fixed beforehand, turned their energies into a call of growth on one surface, on the other, or with no selectivity. It was right for 22 of 50 published cases (44%), where always saying “no selectivity” is right for 25. Of the 25 selective cases it got 6 and had 3 backwards, and it called 9 of the other 25 selective. Where all the functionals agreed it was right for 19 of 38. On 24 further cases it got 11, as does that same guess. This tests the slabs, the energies and that rule together, and says nothing of any one energy's accuracy. The simpler comparisons of rates that are given here weren't tested themselves, and neither they nor the methods' agreement should be read as a forecast of whether or where a film grows. Each surface is one small, ideal patch, which is taken to stay as it is. A rate is that of the most reactive site that was found, however scarce, so a face with few such sites can seem as reactive as one with many. Steps, grain boundaries, dirt, later reactions, the precursor's decomposition in the gas and the growth of nuclei are left out, so a ratio of first steps' rates isn't a film's selectivity. This method's transition states missed our check against measurements: r²SCAN+rVV10 put 18 of 19, mostly of small molecules on silicon and metals, lower against the gas than experiments do, and was off by 0.38 eV on average (76% of their mean size, or 3.7 decades in a rate at 250 °C), and rev-vdW-DF2 by 0.30 eV (59%). A second check judged r²SCAN+rVV10's mean errors by pass marks that we fixed beforehand. Its measurements are mostly of small molecules, and its desorptions mostly of weakly bound ones, near 200 K. The 55 free-energy barriers to desorption from metals were 22% off, mostly too high, which passes, but is no better than guessing one value for all (rev-vdW-DF2 was 30% off, mostly too low, and misses). Without Au and Ag r²SCAN+rVV10's error is 32%, which would miss. The 31 on bare oxides and graphite were 18% off, which passes (rev-vdW-DF2 was 29% off, and misses). The 20 prefactors of desorption were 1.5 decades off, mostly too high, which only just passes, but is no better than guessing one value for all. The 16 free-energy barriers to a first reaction on metals were 26% off, mostly too low, which misses (rev-vdW-DF2 was 26% off, mostly too low, and misses). The 14 free-energy barriers to a layer's decomposition on metals were 51% off, mostly too high, which misses, and is no better than guessing one value for all (rev-vdW-DF2 was 50% off, and misses). The worst was four times too high, in a perfect layer that left its fragments no free site, and 3 more layers gave no value. The 10 chances that a precursor reacts at a collision were 4.2 decades off, too high in 8, which misses, and is no better than guessing one value for all (rev-vdW-DF2 was 4.0 decades off, too high in 8, and misses). About half of those references are our estimates from the dose that saturates a face, whereas the calculation is for its best site. The 12 chances that H₂ or CH₄ reacts at a collision with a metal were 1.6 decades off, too high in 12, which passes (rev-vdW-DF2 was 1.0 decades off, too high in 10, and passes). The 43 full layers' densities were 27% off, which misses. On metals the outcome was right for 42 of 43 molecules that react on heating, and 18 of 27 that leave whole, which misses. Another 5 of its slowest cases hadn't ended. No rate was checked for a precursor of Mo, Ru or Hf, on a native oxide, or for any precursor on a layer. The Al₂O₃ slab isn't in its lowest form. The values here count from the slab as it was prepared, unless they say otherwise.", "definitions": "Energies are electronic ones, in eV, with no zero-point term. A binding energy, a top and a reaction energy count from the surface and the molecule apart, and are negative where they lie lower. A reaction's top is its highest saddle, or what stands in for one, and its products may lie higher still. Its barrier is that top above the whole molecule's bound state, as it's given. No barrier was searched between that state and the gas or a path's start, so the desorption barrier is taken as the binding's size. A reaction's values are those of the site where its path was followed, and its product may lie lower at another. A table of the fastest reaction's rates takes each method's own fastest at each temperature. But on a layer each reaction's way in from the gas was followed too, and gives the top where it's the harder step. A layer's loss counts from the intact layer, with any co-reactant apart. It's that of one of the better-held molecules, so a weaker one may go sooner, and the last ones later. A method that has no value for it is given r²SCAN+rVV10's in the fates. Those and the uptakes are a freshly dosed layer's, before any co-reactant. A star marks what is bound to the surface, and ·H a molecule or ligand that has taken up a hydrogen.", "rates": {"about": "Rates are by transition-state theory, from each named method's energies on r²SCAN+rVV10's structures, with a value for each temperature. The spread is the range of the methods' logarithms. rev-vdW-DF2 and optB88-vdW are close kin, so their agreement shows little. Gases are ideal, with their translation, rigid rotation, symmetry number and spin. Calculated vibrations are r²SCAN+rVV10's harmonic ones, of the whole molecule and of the surface's light atoms that it engages. A small imaginary one counts as real, and any under 50 cm⁻¹ is raised to that. Estimated vibrations come from a rule of ours, which turns a gas's rigid motions into soft vibrations and is fitted to calculated ones, so their prefactors are only typical ones. On 919 calculated states, most of them outside that fit, it misses the free energy's thermal part by 12% on average (about 13-fold in a rate at 280 °C), and by far more with bulky ligands, so it's shifted to match a like calculated state where there is one. For a bulky precursor that is bonded or reacting on an insulator's layer, that shift instead comes from fits of ours to how tightly its structure is held, made on about 4,000 calculated states. With each face left out in turn, they miss those states' thermal part by 5% on average (about threefold in a rate at 250 °C). They're less sure in the most crowded states, and at a top that is no saddle. On a conductor's layer the same fits are used, and are less sure, since they were made on insulators. They're corrected there by half of their mean miss on the clean face, for that precursor or else for others. Every site is taken to cover 0.2 nm², to match the calculated one, to ignore its neighbours and to trap each molecule that strikes it while it's empty. Desorption follows from that by detailed balance. “At once” marks a constant over kT/h, about 10¹³ s⁻¹, where this theory fails and no spread is given. A reaction's rate is how fast an unreacted site is converted for good, if that were its only reaction. A product can fall back until its by-product leaves, or until a further step uses it up, which is assumed to take a second. Only the time that a site spends unreacted is counted, so a rate can exceed that step's. A layer's group that leaves as a molecule counts as lost only once it's in the gas. An H atom that splits off an arriving molecule on a metal is assumed not to return. The rate includes the wait for a molecule, so it can't exceed the collisions, and methods that all reach that limit may still differ on the barrier. Tunnelling, other conformers and a weakly bound molecule's free gliding are left out, so the spread isn't the whole error. These are single steps on an ideal face, and not rates of growth.", "celsius": [150, 250, 350], "pressures_Pa": {"precursor": 10, "inhibitor": 100, "co-reactant": 100}}, "surfaces": {"Ru(0001)": {"is": "bare Ru(0001)", "work_function_eV": {"r²SCAN+rVV10": 5.15}}, "Al₂O₃": {"is": "amorphous Al₂O₃ with 7.2 OH per nm²", "note": "This is one patch of 1.1 nm² of one glass, whose sites differ from each other and from other patches'.", "slab's_band_edges_from_the_vacuum_eV": {"r²SCAN+rVV10": {"highest_filled": -6.72, "lowest_empty": -2.14}, "HSE06-D3(BJ)": {"lowest_empty": -1.92}}}}, "precursor_on_the_clean_surfaces": {"Ru(0001)": {"cell": "1.01 nm², 64 atoms before the gas, 3×3 k-points and 540 eV", "doubts": ["Some of these results are doubtful; see the notes after them."], "whole_molecule": {"held_by": "10 bonds between its C and the face's Ru, 3 bonds between its Ru and the face's Ru and 1 bond between its O and the face's Ru", "shortest_distances_Å": {"its C to the face's Ru": 2.0, "its Ru to the face's Ru": 2.66, "its O to the face's Ru": 2.19}, "its_most_stretched_bond": "Ru–C, by 61%", "bader_charge_of_the_bound_molecule_e": -1.39, "binding_energy_eV": {"r²SCAN+rVV10": -4.17, "rev-vdW-DF2": -3.54, "optB88-vdW": -3.2, "spread": "0.97 eV (23%)"}, "vibrations": "calculated", "desorption": {"log10_prefactor_per_second_at_250_C": 18.9, "log10_rate_constant_per_second": {"r²SCAN+rVV10": [-32.3, -22.5, -15.8], "rev-vdW-DF2": [-24.7, -16.3, -10.7], "optB88-vdW": [-20.7, -13.1, -8.0], "spread": [11.6, 9.4, 7.8]}}}, "fastest_reaction_by_r²SCAN+rVV10_at_250_C": {"equation": "Ru(tmm)(CO)₃ → C₇H₅O₃Ru* + H*, by C–H scission", "doubts": ["Its top is the highest structure on the lowest way through all that DFT's search calculated, and may be no true saddle.", "Some of these results are doubtful; see the notes after them."], "sort": "scission of one of its C–H bonds", "lengths_at_its_top_Å": {"C–H, parting": 1.57}, "bader_charge_of_the_gas's_atoms_at_its_end_e": -1.74, "vibrations": "calculated", "log10_prefactor_per_second_at_250_C": 13.1, "notes_on_the_results": {"doubts": ["An approximate top stands in for its transition state, so its rate is rough."]}}, "other_reactions": [{"equation": "Ru(tmm)(CO)₃ → Ru(tmm)(CO)₂* + CO*", "doubts": ["Some of these results are doubtful; see the notes after them."], "notes_on_the_results": {"doubts": ["At 250 °C its product mostly falls back.", "Its top has no imaginary vibration among the atoms that were moved, so it's very flat, or needs more of the face to move.", "Its reaction energy is that of a lower form of the product, to which no way was calculated."]}}], "notes_on_the_results": {"doubts": ["The bound molecule has a bond far longer than in the gas (Ru–C, by 61%), so it's only loosely called whole. Its binding, and the barriers that count from it, are those of a molecule that has already opened or partly come apart."]}}, "Al₂O₃": {"cell": "1.11 nm², 111 atoms before the gas, 1×1 k-points and 540 eV", "whole_molecule": {"held_by": "1 bond between its O and the face's Al", "shortest_distances_Å": {"its O to the face's Al": 2.36}, "bader_charge_of_the_bound_molecule_e": 0.01, "binding_energy_eV": {"r²SCAN+rVV10": -0.78, "rev-vdW-DF2": -0.67, "optB88-vdW": -0.9, "HSE06-D3(BJ)": -0.84, "ωB97M-V": -0.81, "spread": "0.23 eV (29%)"}, "vibrations": "calculated", "desorption": {"log10_prefactor_per_second_at_250_C": 17.4, "log10_rate_constant_per_second": {"r²SCAN+rVV10": [9.4, 11.0, 12.0], "rev-vdW-DF2": [10.7, 12.0, 12.9], "optB88-vdW": [8.0, 9.8, 11.0], "HSE06-D3(BJ)": [8.8, 10.4, 11.5], "ωB97M-V": [9.1, 10.7, 11.8], "spread": [2.7, 2.2, 1.9]}}}, "fastest_reaction_by_r²SCAN+rVV10_at_250_C": {"equation": "O–H* + Ru(tmm)(CO)₃ → O–Ru(CO)₃(tmm·H)* (one of its paths)", "sort": "addition of the face's O–H to its tmm ligand and its Ru", "lengths_at_its_top_Å": {"O–H, parting": 1.19, "H–C, forming": 1.5, "Ru–O, forming": 2.18}, "bader_charge_of_the_gas's_atoms_at_its_end_e": 0.59, "vibrations": "calculated", "log10_prefactor_per_second_at_250_C": 11.8, "notes_on_the_results": {"doubts": ["A neighbouring proton served, and at the path's end its group hasn't got the reacting group's own in return."]}}, "other_reactions": [{"equation": "O–H* + Ru(tmm)(CO)₃ → O–Ru(CO)₃(tmm·H)* (one of its paths)", "doubts": ["Some of these results are doubtful; see the notes after them."], "notes_on_the_results": {"doubts": ["At 250 °C its product mostly falls back.", "A path with a saddle 0.27 eV lower was passed over, for its poorer product or its other stages.", "Its reaction energy is that of a lower form of the product, to which no way was calculated."]}}, {"equation": "Ru(tmm)(CO)₃ → Ru(tmm)(CO)₂* + CO", "r²SCAN+rVV10": {"reaction_energy_with_the_by_product_in_the_gas_eV": 0.58}, "notes_on_the_results": {"doubts": ["A path with a saddle 0.58 eV lower was passed over, for its poorer product or its other stages."]}}]}}, "inhibitor_on_the_clean_surfaces": {"Ru(0001)": {"cell": "1.01 nm², 64 atoms before the gas, 3×3 k-points and 540 eV", "whole_molecule": {"held_by": "1 bond between its O and the face's Ru", "shortest_distances_Å": {"its O to the face's Ru": 2.15}, "its_most_stretched_bond": "O–H, by 4%", "bader_charge_of_the_bound_molecule_e": -0.04, "binding_energy_eV": {"r²SCAN+rVV10": -1.11, "rev-vdW-DF2": -0.92, "optB88-vdW": -0.95, "spread": "0.19 eV (17%)"}, "vibrations": "calculated", "desorption": {"log10_prefactor_per_second_at_250_C": 16.7, "log10_rate_constant_per_second": {"r²SCAN+rVV10": [4.2, 6.6, 8.2], "rev-vdW-DF2": [6.4, 8.4, 9.7], "optB88-vdW": [6.1, 8.1, 9.5], "spread": [2.2, 1.8, 1.5]}}}, "fastest_reaction_by_r²SCAN+rVV10_at_250_C": {"equation": "AcOH → OAc* + H*, by O–H scission", "doubts": ["Some of these results are doubtful; see the notes after them."], "sort": "scission of its O–H bond", "lengths_at_its_top_Å": {"O–H, parting": 1.25}, "bader_charge_of_the_gas's_atoms_at_its_end_e": -0.89, "barrier_eV": {"r²SCAN+rVV10": 0.39, "rev-vdW-DF2": 0.41, "optB88-vdW": 0.44, "spread": "0.05 eV (13%)"}, "top_eV": {"r²SCAN+rVV10": -0.72, "rev-vdW-DF2": -0.51, "optB88-vdW": -0.51, "spread": "0.21 eV (29%)"}, "reaction_energy_eV": {"r²SCAN+rVV10": -2.26, "rev-vdW-DF2": -1.93, "optB88-vdW": -1.94, "spread": "0.33 eV (15%)"}, "vibrations": "calculated and estimated", "log10_prefactor_per_second_at_250_C": 12.8, "notes_on_the_results": {"doubts": ["Its reaction energy is that of a lower form of the product, to which no way was calculated."]}}, "other_reactions": [{"equation": "AcOH → C₂H₃O₂* + H*, by C–H scission", "doubts": ["Some of these results are doubtful; see the notes after them."], "r²SCAN+rVV10": {"reaction_energy_eV": -1.68}, "notes_on_the_results": {"doubts": ["Its reaction energy is that of a lower form of the product, to which no way was calculated."]}}]}, "Al₂O₃": {"cell": "1.11 nm², 111 atoms before the gas, 1×1 k-points and 540 eV", "doubts": ["Some of these results are doubtful; see the notes after them."], "whole_molecule": {"held_by": "1 bond between its O and the face's Al and 1 hydrogen bond between its H and the face's O", "shortest_distances_Å": {"its O to the face's Al": 1.88, "its H to the face's O": 1.4}, "its_most_stretched_bond": "O–H, by 12%", "bader_charge_of_the_bound_molecule_e": -0.08, "binding_energy_eV": {"r²SCAN+rVV10": -1.5, "rev-vdW-DF2": -1.32, "optB88-vdW": -1.42, "HSE06-D3(BJ)": -1.42, "ωB97M-V": -1.42, "spread": "0.18 eV (12%)"}, "vibrations": "calculated", "desorption": {"log10_prefactor_per_second_at_250_C": 18.4, "log10_rate_constant_per_second": {"r²SCAN+rVV10": [1.2, 4.5, 6.7], "rev-vdW-DF2": [3.3, 6.2, 8.1], "optB88-vdW": [2.2, 7.4], "HSE06-D3(BJ)": [2.2, 7.4], "ωB97M-V": [2.2, 7.4]}}}, "fastest_reaction_by_r²SCAN+rVV10_at_250_C": {"equation": "OH* + AcOH → OAc* + H₂O", "sort": "condensation of its O–H with the face's O–H group", "lengths_at_its_top_Å": {"O–H, parting": 1.03, "H–O, forming": 1.53, "Al–O, forming": 2.64}, "barrier_eV": {"r²SCAN+rVV10": 0.6, "rev-vdW-DF2": 0.53, "optB88-vdW": 0.53, "HSE06-D3(BJ)": 0.55, "ωB97M-V": 0.56, "spread": "0.07 eV (12%)"}, "top_eV": {"r²SCAN+rVV10": -0.9, "rev-vdW-DF2": -0.79, "optB88-vdW": -0.89, "HSE06-D3(BJ)": -0.87, "ωB97M-V": -0.85, "spread": "0.11 eV (12%)"}, "reaction_energy_with_the_by_product_in_the_gas_eV": {"r²SCAN+rVV10": -0.63, "rev-vdW-DF2": -0.54, "optB88-vdW": -0.62, "HSE06-D3(BJ)": -0.71, "ωB97M-V": -0.67, "spread": "0.17 eV (27%)"}, "the_same_with_the_product_settled_to_a_lower_form_which_the_rates_do_not_use_eV": {"r²SCAN+rVV10": -0.81, "rev-vdW-DF2": -0.67, "optB88-vdW": -0.75, "HSE06-D3(BJ)": -0.77, "ωB97M-V": -0.9, "spread": "0.23 eV (28%)"}, "desorption_barrier_of_the_by_product_eV": {"r²SCAN+rVV10": 0.39, "rev-vdW-DF2": 0.35, "optB88-vdW": 0.35, "HSE06-D3(BJ)": 0.23, "ωB97M-V": 0.24, "spread": "0.16 eV (41%)"}, "vibrations": "calculated and estimated", "log10_prefactor_per_second_at_250_C": 13.4}, "other_reactions": [{"equation": "AcOH → OAc* + H*, by O–H scission", "doubts": ["Some of these results are doubtful; see the notes after them."], "r²SCAN+rVV10": {"reaction_energy_eV": -1.46}, "notes_on_the_results": {"doubts": ["At 250 °C its product mostly falls back.", "Its top is a saddle that a separate search of ours found, and wasn't converged again here.", "Its reaction energy is that of a lower form of the product, to which no way was calculated."]}}], "notes_on_the_results": {"doubts": ["One of the face's protons moved to, or well towards, another atom under the bound molecule. The binding includes that, and no barrier to it was searched for."]}}}, "inhibitor_layers": {"Ru(0001)": {"form": "a layer of C₂H₃O₂ from AcOH, held by O–Ru bonds (AcOH → C₂H₃O₂* + ½ H₂)", "molecules_in_the_cell": 12, "height_Å": 4.6, "bonds_to_the_face": {"O–Ru": {"for_each_molecule": 2.0, "mean_Å": 2.08}}, "share_of_the_face_hidden_from_above": 0.99, "widest_opening_from_above_Å": 0.4, "widest_opening_with_one_missing_Å": 2.1, "energy_of_adding_the_first_eV": {"r²SCAN+rVV10": -1.55, "rev-vdW-DF2": -1.35, "optB88-vdW": -1.44, "spread": "0.20 eV (13%)"}, "loss_by_heat": {"equation": "C₂H₃O₂* → C₂H₃O* + O*", "doubts": ["An acid's layer on a metal may also decompose by C–H scission, which wasn't searched, and so may go far sooner than this.", "Some of these results are doubtful; see the notes after them."], "top_eV": {"r²SCAN+rVV10": 2.78, "rev-vdW-DF2": 2.71, "optB88-vdW": 2.79, "spread": "0.08 eV (3%)"}, "reaction_energy_eV": {"r²SCAN+rVV10": 2.07, "rev-vdW-DF2": 2.01, "optB88-vdW": 2.04, "spread": "0.06 eV (3%)"}, "vibrations": "calculated and estimated", "notes_on_the_results": {"doubts": ["By r²SCAN+rVV10 at 250 °C its product mostly falls back, so its rate of crossing is an upper limit on its decomposing by this path.", "In C₂H₃O₂* → C₂H₃O* + O* nothing was followed to the gas. Its products lie where the path ended, which may be far above their lowest places. So the molecule may decompose nearly as fast as it crosses that top."]}}, "loss_by_H₂": {"equation": "C₂H₃O₂* + H₂ → AcOH + H*", "doubts": ["Some of these results are doubtful; see the notes after them."], "reaction_energy_with_the_by_product_in_the_gas_eV": {"r²SCAN+rVV10": 1.78, "rev-vdW-DF2": 1.55, "optB88-vdW": 1.76, "spread": "0.23 eV (13%)"}, "vibrations": "calculated", "notes_on_the_results": {"doubts": ["This is of H₂'s binding. The face has rearranged under the bound molecule, in that 1 of its Ru–O bonds parted. The binding includes that, and no barrier to it was searched for."]}}}, "Al₂O₃": {"form": "a layer of C₂H₃O₂ from AcOH, held by O–Al bonds, in place of some of the face's OH (AcOH + OH* → C₂H₃O₂* + H₂O)", "height_Å": 2.7, "bonds_to_the_face": {"O–Al": {"for_each_molecule": 1.7, "mean_Å": 1.9}}, "hydrogen_bonds": {"the face's O–H to its O": {"for_each_molecule": 0.3, "mean_Å": 1.66}}, "share_of_the_face_hidden_from_above": 0.86, "widest_opening_from_above_Å": 1.9, "widest_opening_with_one_missing_Å": 3.0, "face's_protons_left_in_the_cell": {"O–H": 2}, "energy_of_adding_the_first_eV": {"r²SCAN+rVV10": -0.81, "rev-vdW-DF2": -0.65, "optB88-vdW": -0.74, "HSE06-D3(BJ)": -0.77, "ωB97M-V": -0.88, "spread": "0.23 eV (28%)"}, "loss_by_heat": {"equation": "C₂H₃O₂* + H* → AcOH", "doubts": ["Some of these results are doubtful; see the notes after them."], "top_eV": {"r²SCAN+rVV10": 1.75, "rev-vdW-DF2": 1.62, "optB88-vdW": 1.64, "HSE06-D3(BJ)": 1.77, "ωB97M-V": 1.78, "spread": "0.16 eV (9%)"}, "reaction_energy_with_the_by_product_in_the_gas_eV": {"r²SCAN+rVV10": 1.82, "rev-vdW-DF2": 1.57, "optB88-vdW": 1.78, "HSE06-D3(BJ)": 1.63, "ωB97M-V": 1.86, "spread": "0.29 eV (16%)"}, "vibrations": "calculated and estimated", "notes_on_the_results": {"doubts": ["Its top has no imaginary vibration among the atoms that were moved, so it's very flat, or needs more of the face to move.", "Bonds other than its own changed too, and the energies include that.", "The step C₂H₃O₂* + H* → AcOH uses up a cell's 2 remaining acidic H, so by itself it can take at most 2 of its 6 molecules, and only thins the layer.", "The layer is crowded, in that its weakest molecule gains 1.1 eV less than a lone one in r²SCAN+rVV10. Any one molecule's loss can relieve that, so a fast loss may only thin the layer."]}}, "loss_by_H₂": {"equation": "C₂H₃O₂* + H₂ → AcOH + H*", "doubts": ["Some of these results are doubtful; see the notes after them."], "reaction_energy_with_the_by_product_in_the_gas_eV": {"r²SCAN+rVV10": 1.91, "rev-vdW-DF2": 1.73, "optB88-vdW": 1.91, "HSE06-D3(BJ)": 1.75, "ωB97M-V": 1.89, "spread": "0.18 eV (9%)"}, "vibrations": "calculated", "notes_on_the_results": {"doubts": ["The layer is crowded, in that its weakest molecule gains 1.1 eV less than a lone one in r²SCAN+rVV10. Any one molecule's loss can relieve that, so a fast loss may only thin the layer."]}}, "notes_on_the_results": {"doubts": ["At 200 °C, with the inhibitor at 100 Pa and what it gives off at 0.1 Pa, this layer's free energy is up to 0.5 eV a cell above that of a layer of 4 molecules, by r²SCAN+rVV10 and a lone molecule's thermal terms. So it would fill only with more of the inhibitor, or less of that gas."]}}}, "precursor_on_a_full_layer": {"Ru(0001)": {"cell": "1.57 nm², with 184 atoms in the slab and its layer, 2×2 k-points and a cutoff of 540 eV", "whole_molecule": {"held_by": "no bond or hydrogen bond, going by distances", "shortest_distances_Å": {"its O to an inhibitor's H": 2.69}, "height_of_its_Ru_above_the_undisturbed_layer's_highest_heavy_atom_Å": 4.0, "bader_charge_of_the_bound_molecule_e": -0.01, "binding_energy_eV": {"r²SCAN+rVV10": -0.39, "rev-vdW-DF2": -0.3, "optB88-vdW": -0.48, "spread": "0.18 eV (46%)"}, "vibrations": "estimated", "desorption": {"log10_rate_constant_per_second": {"r²SCAN+rVV10": ["at once", "at once", "at once"], "rev-vdW-DF2": ["at once", "at once", "at once"], "optB88-vdW": ["at once", "at once", "at once"]}}}, "fastest_reaction_by_r²SCAN+rVV10_at_250_C": {"equation": "[C₂H₃O₂]* + Ru(tmm)(CO)₃ → [C₂H₃O₂]Ru(tmm)(CO)₂* + CO, where the inhibitor's group is in square brackets", "doubts": ["Some of these results are doubtful; see the notes after them."], "sort": "an attack at a lone pair of the inhibitor's O", "lengths_at_its_top_Å": {"Ru–C, parting": 2.69, "Ru–O, forming": 2.68}, "barrier_eV": {"r²SCAN+rVV10": 2.38, "rev-vdW-DF2": 2.35, "optB88-vdW": 2.26, "spread": "0.12 eV (5%)"}, "reaction_energy_with_the_by_product_in_the_gas_eV": {"r²SCAN+rVV10": 1.54, "rev-vdW-DF2": 1.6, "optB88-vdW": 1.37, "spread": "0.23 eV (15%)"}, "desorption_barrier_of_the_by_product_eV": {"r²SCAN+rVV10": 0.13, "rev-vdW-DF2": 0.12, "optB88-vdW": 0.18, "spread": "0.06 eV (46%)"}, "vibrations": "estimated", "log10_prefactor_per_second_at_250_C": 12.8, "notes_on_the_results": {"doubts": ["Its saddle wasn't followed down to the reactants and the products."]}}, "log10_rate_of_the_fastest_reaction_per_site_per_second": {"r²SCAN+rVV10": [-24.2, -19.8, -16.7], "rev-vdW-DF2": [-24.9, -20.3, -17.2], "optB88-vdW": [-21.7, -17.7, -15.0], "spread": [3.2, 2.6, 2.2]}}, "Al₂O₃": {"cell": "1.11 nm², with 141 atoms in the slab and its layer, 1×1 k-points and a cutoff of 540 eV", "whole_molecule": {"held_by": "no bond or hydrogen bond, going by distances", "shortest_distances_Å": {"its O to the face's Al": 3.27}, "height_of_its_Ru_above_the_undisturbed_layer's_highest_heavy_atom_Å": 2.2, "bader_charge_of_the_bound_molecule_e": -0.02, "binding_energy_eV": {"r²SCAN+rVV10": -0.55, "rev-vdW-DF2": -0.43, "optB88-vdW": -0.7, "HSE06-D3(BJ)": -0.51, "ωB97M-V": -0.6, "spread": "0.27 eV (49%)"}, "vibrations": "estimated", "desorption": {"log10_rate_constant_per_second": {"r²SCAN+rVV10": [12.3, "at once", "at once"], "rev-vdW-DF2": ["at once", "at once", "at once"], "optB88-vdW": [11.9, 12.8], "HSE06-D3(BJ)": [12.8, "at once", "at once"], "ωB97M-V": [11.7, 12.9, "at once"]}}}, "fastest_reaction_by_r²SCAN+rVV10_at_250_C": {"equation": "[C₂H₃O₂]* + Ru(tmm)(CO)₃ → [C₂H₃O₂]Ru(tmm)(CO)₂* + CO, where the inhibitor's group is in square brackets", "doubts": ["Some of these results are doubtful; see the notes after them."], "sort": "an attack at a lone pair of the inhibitor's O", "lengths_at_its_top_Å": {"Ru–C, parting": 2.8, "Ru–O, forming": 2.71}, "barrier_eV": {"r²SCAN+rVV10": 1.77, "rev-vdW-DF2": 1.77, "optB88-vdW": 1.71, "HSE06-D3(BJ)": 1.8, "ωB97M-V": 1.6, "spread": "0.20 eV (11%)"}, "reaction_energy_with_the_by_product_in_the_gas_eV": {"r²SCAN+rVV10": 0.79, "rev-vdW-DF2": 0.89, "optB88-vdW": 0.64, "HSE06-D3(BJ)": 0.79, "ωB97M-V": 0.5, "spread": "0.39 eV (49%)"}, "desorption_barrier_of_the_by_product_eV": {"r²SCAN+rVV10": 0.15, "rev-vdW-DF2": 0.15, "optB88-vdW": 0.21, "HSE06-D3(BJ)": 0.16, "ωB97M-V": 0.14, "spread": "0.07 eV (47%)"}, "vibrations": "estimated", "log10_prefactor_per_second_at_250_C": 13.4, "notes_on_the_results": {"doubts": ["Its saddle wasn't followed down to the reactants and the products.", "The search met a form of the layer that lies 0.28 eV below the one that it was given, and its energies count from that."]}}, "log10_rate_of_the_fastest_reaction_per_site_per_second": {"r²SCAN+rVV10": [-15.5, -12.6], "rev-vdW-DF2": [-16.9, -13.7, -11.5], "optB88-vdW": [-13.0, -8.9], "HSE06-D3(BJ)": [-16.3, -13.2, -11.1], "ωB97M-V": [-12.9, -10.5, -8.9]}, "other_reactions": [{"equation": "Ru(tmm)(CO)₃ → Ru(tmm)(CO)₂* + CO", "doubts": ["Its way in between the inhibitors wasn't followed all the way from the gas, and may have a higher point.", "Some of these results are doubtful; see the notes after them."], "r²SCAN+rVV10": {"reaction_energy_with_the_by_product_in_the_gas_eV": 1.96}, "notes_on_the_results": {"doubts": ["Its saddle wasn't followed down to the reactants and the products.", "The search met a form of the layer that lies 0.28 eV below the one that it was given, and its energies count from that.", "The search drew one of the face's own O atoms 2.2 Å up, and the energies include that. No barrier to that was calculated.", "The search drew one of the face's own O atoms 2.2 Å up in the products, and the energies include that. No barrier to that was calculated.", "Other bonds changed too, or an inhibitor was pushed up, and the energies include that."]}}], "notes_on_the_results": {"doubts": ["The search met a form of the layer that lies 0.28 eV below the one that it was given, and its energies count from that."]}}}, "precursor_on_a_layer_with_one_molecule_missing": {"Ru(0001)": {"cell": "1.57 nm², with 177 atoms in the slab and its layer, 2×2 k-points and a cutoff of 540 eV", "doubts": ["Some of these results are doubtful; see the notes after them."], "whole_molecule": {"held_by": "no bond or hydrogen bond, going by distances", "shortest_distances_Å": {"its C to an inhibitor's H": 2.66}, "height_of_its_Ru_above_the_undisturbed_layer's_highest_heavy_atom_Å": 2.7, "bader_charge_of_the_bound_molecule_e": -0.02, "binding_energy_eV": {"r²SCAN+rVV10": -0.47, "rev-vdW-DF2": -0.32, "optB88-vdW": -0.59, "spread": "0.27 eV (57%)"}, "vibrations": "estimated", "desorption": {"log10_rate_constant_per_second": {"r²SCAN+rVV10": ["at once", "at once", "at once"], "rev-vdW-DF2": ["at once", "at once", "at once"], "optB88-vdW": [11.9, 13.0, "at once"]}}}, "fastest_reaction_by_r²SCAN+rVV10_at_250_C": {"equation": "Ru(tmm)(CO)₃ → C₇H₅O₃Ru* + H*, by C–H scission", "doubts": ["Some of these results are doubtful; see the notes after them."], "sort": "scission of one of its C–H bonds", "lengths_at_its_top_Å": {"C–H, parting": 1.56}, "barrier_eV": {"r²SCAN+rVV10": 1.99, "rev-vdW-DF2": 2.15, "optB88-vdW": 2.32, "spread": "0.33 eV (17%)"}, "reaction_energy_eV": {"r²SCAN+rVV10": 1.07, "rev-vdW-DF2": 1.43, "optB88-vdW": 1.35, "spread": "0.36 eV (34%)"}, "vibrations": "estimated", "log10_prefactor_per_second_at_250_C": 11.5, "notes_on_the_results": {"doubts": ["By r²SCAN+rVV10 at 250 °C its H could return within a second, so its rate holds only if that H is carried off."]}}, "log10_rate_of_the_fastest_reaction_per_site_per_second": {"r²SCAN+rVV10": [-18.5, -15.4, -13.2], "rev-vdW-DF2": [-22.2, -18.3, -15.7], "optB88-vdW": [-21.0, -17.2, -14.5], "spread": [3.7, 2.9, 2.5]}, "other_reactions": [{"equation": "[C₂H₃O₂]* + Ru(tmm)(CO)₃ → [C₂H₃O₂]Ru(tmm)(CO)₂* + CO, where the inhibitor's group is in square brackets", "doubts": ["Its by-product was started where a simple model of dispersion holds it well, so it may bind more strongly elsewhere on the surface.", "Some of these results are doubtful; see the notes after them."], "r²SCAN+rVV10": {"reaction_energy_with_the_by_product_in_the_gas_eV": 1.53}, "notes_on_the_results": {"doubts": ["Its saddle wasn't followed down to the reactants and the products."]}}], "notes_on_the_results": {"doubts": ["The search moved inhibitors by up to 2.1 Å across the face, and the energies include that. No barrier to those moves was calculated, so the layer may block more than this shows."]}}, "Al₂O₃": {"cell": "1.11 nm², with 136 atoms in the slab and its layer, 1×1 k-points and a cutoff of 540 eV", "whole_molecule": {"held_by": "no bond or hydrogen bond, going by distances", "shortest_distances_Å": {"its H to an inhibitor's O": 2.41}, "height_of_its_Ru_above_the_undisturbed_layer's_highest_heavy_atom_Å": 0.6, "bader_charge_of_the_bound_molecule_e": 0.01, "binding_energy_eV": {"r²SCAN+rVV10": -0.57, "rev-vdW-DF2": -0.48, "optB88-vdW": -0.77, "HSE06-D3(BJ)": -0.61, "ωB97M-V": -0.64, "spread": "0.29 eV (51%)"}, "vibrations": "estimated", "desorption": {"log10_rate_constant_per_second": {"r²SCAN+rVV10": [12.1, "at once", "at once"], "rev-vdW-DF2": ["at once", "at once", "at once"], "optB88-vdW": [9.7, 11.2, 12.2], "HSE06-D3(BJ)": [11.6, 12.8, "at once"], "ωB97M-V": [11.3, 12.5, "at once"]}}}, "fastest_reaction_by_r²SCAN+rVV10_at_250_C": {"equation": "[C₂H₃O₂]* + Ru(tmm)(CO)₃ → [C₂H₃O₂]Ru(tmm)(CO)₂* + CO, where the inhibitor's group is in square brackets", "doubts": ["Some of these results are doubtful; see the notes after them."], "sort": "an attack at a lone pair of the inhibitor's O", "lengths_at_its_top_Å": {"Ru–C, parting": 2.75, "Ru–O, forming": 2.67}, "barrier_eV": {"r²SCAN+rVV10": 1.92, "rev-vdW-DF2": 1.9, "optB88-vdW": 1.91, "HSE06-D3(BJ)": 1.96, "ωB97M-V": 1.89, "spread": "0.07 eV (4%)"}, "reaction_energy_with_the_by_product_in_the_gas_eV": {"r²SCAN+rVV10": 0.89, "rev-vdW-DF2": 0.97, "optB88-vdW": 0.72, "HSE06-D3(BJ)": 0.83, "ωB97M-V": 0.63, "spread": "0.34 eV (38%)"}, "desorption_barrier_of_the_by_product_eV": {"r²SCAN+rVV10": 0.23, "rev-vdW-DF2": 0.23, "optB88-vdW": 0.3, "HSE06-D3(BJ)": 0.26, "ωB97M-V": 0.23, "spread": "0.07 eV (30%)"}, "vibrations": "estimated", "log10_prefactor_per_second_at_250_C": 13.6, "notes_on_the_results": {"doubts": ["Its saddle wasn't followed down to the reactants and the products.", "The search met a form of the layer that lies 0.39 eV below the one that it was given, and its energies count from that."]}}, "log10_rate_of_the_fastest_reaction_per_site_per_second": {"r²SCAN+rVV10": [-16.8, -13.6, -11.4], "rev-vdW-DF2": [-17.5, -14.2, -11.9], "optB88-vdW": [-14.2, -11.5, -9.7], "HSE06-D3(BJ)": [-16.8, -13.6, -11.4], "ωB97M-V": [-15.6, -12.6]}, "other_reactions": [{"equation": "O–H* + Ru(tmm)(CO)₃ → O–Ru(CO)₃(tmm·H)*", "doubts": ["Some of these results are doubtful; see the notes after them."], "r²SCAN+rVV10": {"reaction_energy_eV": 0.85}, "notes_on_the_results": {"doubts": ["At 250 °C its product mostly falls back.", "The search met a form of the layer that lies 0.39 eV below the one that it was given, and its energies count from that.", "The search moved inhibitors by up to 3.2 Å across the face, and the energies include that. No barrier to those moves was calculated, so the layer may block more than this shows.", "Other bonds changed too, or an inhibitor was pushed up, and the energies include that."]}}], "notes_on_the_results": {"doubts": ["The search met a form of the layer that lies 0.39 eV below the one that it was given, and its energies count from that."]}}}, "comparison": {"about": "These are calculated steps on ideal slabs, and no forecast of whether or where a film grows, even where the methods agree. A rule that we built on such steps called 22 of 50 published cases of selective deposition rightly (44%), where always saying “no selectivity” gets 25. What follows comes from the same states as the rates above. The precursor's uptake is how often an empty site gains it for at least a second. Where the bound molecule stays that long, every collision is assumed to count, less any that a calculated saddle before that state turns back. Otherwise it's the collisions times the chance of its likeliest reaction that leaves its central atom there. It has a range where a product can fall back or carry that atom off, or where the whole molecule, if it ignored its neighbours, would fill most sites but leaves within a second, as the further step that uses that state up takes a second or no time. Where r²SCAN+rVV10 has a by-product leave within that second, its calculated exit is the further step, and gives no range. By our own criterion the inhibitor stays where a lone molecule takes the layer's form within 100 s at 100 Pa, and then can't return to the gas within a second. A form that loses an H to a metal, or an acidic one to a bare metallic nitride's N or a metal's adsorbed O (whose hop to the metal is assumed), stays instead unless it's over 0.2 eV uphill in free energy, with that H adsorbed or gone as H₂ at 0.1 Pa, and always where we lack the H's energy. The layer is then taken to be complete, unless heat removes one of its molecules, or takes one over the top of a scission on a metal (other than a β hydrogen's), within a second, which may only thin it, and the precursor then has no rate. Nor has it where a form that wouldn't last crosses such a top, or loses one of two fragments other than H, sooner than it returns to the gas. Otherwise, where no form stays the surface is taken to be clean, though a few molecules may still break there, and where only another form does, whose layer wasn't calculated, the precursor has no rate. A layer is full by our own cut-off on what a further molecule gains, and a missing molecule's site is as it was before the inhibitor came. Further bonds, cross-links and reactions of a molecule's leftover ligands are left out, and only a few sorts of loss were searched. A form that has given off a by-product is assumed not to return, though on a hydroxylated oxide it might, by taking a neighbouring OH's proton.", "the_inhibitor's_fate": {"Ru(0001)": {"note": "These leave out a possible way of decomposing, which wasn't searched.", "r²SCAN+rVV10": ["stays", "stays", "stays"], "rev-vdW-DF2": ["stays", "stays", "stays"], "optB88-vdW": ["stays", "stays", "stays"]}, "Al₂O₃": {"rev-vdW-DF2": ["stays but may not fill its layer", "stays but may not fill its layer", "stays but may not fill its layer"], "optB88-vdW": ["stays but may not fill its layer", "stays but may not fill its layer", "stays but may not fill its layer"], "ωB97M-V": ["stays but may not fill its layer", "stays but may not fill its layer", "stays but may not fill its layer"]}}, "log10_of_the_precursor's_uptake_on_Ru(0001)_over_that_on_Al₂O₃": {"without the inhibitor": {"r²SCAN+rVV10": ["8.6 to 10.9", "8.0 to 10.0", "7.6 to 10.6"], "rev-vdW-DF2": ["9.8 to 13.6", "9.0 to 12.2", "8.5 to 12.0"], "optB88-vdW": ["6.6 to 9.9", "6.4 to 9.1", "6.3 to 9.5"], "spread": [3.7, 3.1, 2.5]}}, "at_250_C": {"the inhibitor": "By r²SCAN+rVV10, on Ru(0001) the inhibitor stays, and on Al₂O₃ it stays but may not fill its layer. On Ru(0001) the layer may decompose far sooner than calculated, by a scission that wasn't searched. On Al₂O₃ the full layer's free energy is up to 0.4 eV a cell above that of 4 of its 6 molecules, with its by-product at 0.1 Pa, so it may not fill. The film's own surface is like Ru(0001), so in this model further doses of the inhibitor would fare on the film as they do there.", "without the inhibitor": "By r²SCAN+rVV10, on Ru(0001) the precursor binds by 4.2 eV and stays, and is assumed to be taken up at every collision, which is an upper limit, as any barrier on its way in is left out. On Ru(0001) its bound state already has a bond far longer than in the gas, and so is partly reacted. On Al₂O₃ the precursor is taken up by reacting (O–H* + Ru(tmm)(CO)₃ → O–Ru(CO)₃(tmm·H)* (one of its paths)), at about 10^-6 s⁻¹, or at about 10^-4 s⁻¹ if the product of another path (O–H* + Ru(tmm)(CO)₃ → O–Ru(CO)₃(tmm·H)* (one of its paths)), which can fall back, is used up at once. Its calculated uptake is at least tenfold faster on Ru(0001) by all 3 methods."}}, "run_times": {"about": "Measured hours of all the calculations that this pair draws on, most of which other records share. A card is a GPU.", "programs": ["dft", "dft", "PET-MAD-S 1.6.0", "dft-python", "simple-dftd3 1.7"], "r²SCAN+rVV10": {"core_hours": 1623.21, "card_hours": 0.75}, "rev-vdW-DF2": {"core_hours": 260.84}, "optB88-vdW": {"core_hours": 272.65}, "HSE06-D3(BJ)": {"core_hours": 12.55, "card_hours": 0.21}, "ωB97M-V": {"core_hours": 57.37, "card_hours": 0.35}, "searches, and other runs": {"core_hours": 1053.46, "card_hours": 0.35}}}